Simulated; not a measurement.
{"formula": "Mg30ZnNiO32", "space_group": "P4/mmm", "property": "orbital make-up of the electronic states", "method": {"name": "r²SCAN+U (U = 2.4 eV on Ni), with Löwdin's projections of the states", "program": "our DFT code", "known_error": "In our tests on eleven compounds of Cr to Ni, VASP's U, which acts on other orbitals than our DFT code's, gave the d states 1 to 9 points more of the valence edge, in one made the lowest empty state another band's, and moved the d states' centre up by up to 0.4 eV and the anion's p down by up to 0.6 in the five where those were compared, while another choice of orbitals often changes a share by 10 to 60% of itself."}, "notes": ["Our DFT code projects the states on free atoms' orbitals, made orthogonal by Löwdin's method, and our own script averages over energy, so counts and shares are approximate.", "A shell's centre is the mean energy of the middle 80% of its filled states, over all its element's atoms, and its marks are the means around their 10% and 90% points. Its count includes its share of the bonds, so a formally empty shell has one too.", "What a shell has below the lowest energy that is counted, as in the 2s bands of N, O and F, is left out, so its count can be short.", "In our tests against measurement (in arXiv:1505.05245 and arXiv:2007.11150), r²SCAN put the d states of Zn and Cd 1.6 to 3.2 eV too high.", "Energies are from the valence-band top, and states are counted down to −12 eV, or −17 for Zn 3d. A shell may have gaps between its marks, so its centre is a mean and needn't be a level. Weight in a distant band can pull a mark far out, and the centre too.", "The U lowers the filled states of the shell that it acts on and raises the empty ones, so these figures depend on its size.", "The shares of the highest filled and the lowest empty state are means over any states that are degenerate with them. Those within 0.3 eV can differ, since a flatter band nearby can outweigh that state.", "The rest of the states lies in shells that aren't named, such as most elements' outer s, or in no orbital, as between the atoms. Most metals' empty p shells aren't projected on, so their neighbours' counts and shares take in part of that weight.", "The remaining notes are on the crystal's structure and ground state.", "In our tests on oxides of divalent Mn or Ni, the gap in r²SCAN with a U was mostly too narrow, by up to 1.8 eV.", "r²SCAN+U can choose the wrong magnetic order, or give one to a crystal that really has none."], "caution": "The crystal's structure or ground state is in some doubt; see the notes after the results.", "structure": {"cell": {"a": 8.41, "c": 8.413}, "sites": [["Mg", "1a", 0, 0, 0], ["Mg", "1b", 0, 0, 0.5], ["Mg", "2e", 0, 0.5, 0.5], ["Mg", "2f", 0, 0.5, 0], ["Mg", "4j", 0.2502, 0.2502, 0], ["Mg", "4k", 0.2506, 0.2506, 0.5], ["Mg", "8s", 0.2502, 0, 0.2501], ["Mg", "8t", 0.2507, 0.5, 0.2505], ["Zn", "1c", 0.5, 0.5, 0], ["Ni", "1d", 0.5, 0.5, 0.5], ["O", "2g", 0, 0, 0.2501], ["O", "2h", 0.5, 0.5, 0.2517], ["O", "4i", 0, 0.5, 0.2503], ["O", "4l", 0.2499, 0, 0], ["O", "4m", 0.2501, 0, 0.5], ["O", "4n", 0.2475, 0.5, 0], ["O", "4o", 0.2487, 0.5, 0.5], ["O", "8r", 0.2504, 0.2504, 0.25]], "relaxed_in": "r²SCAN+U (U = 2.4 eV on Ni)", "starting_structure": "a calculated one from the Materials Project"}, "values": {"filled_shells": {"Zn 3d": {"electrons_per_atom": 9.9, "centre_eV": -4.81, "lower_mark_eV": -5.5, "upper_mark_eV": -2.5}, "Ni 3d": {"electrons_per_atom": 8.2, "centre_eV": -2.8, "lower_mark_eV": -5.2, "upper_mark_eV": -0.9}, "O 2p": {"electrons_per_atom": 5.5, "centre_eV": -2.64, "lower_mark_eV": -4.7, "upper_mark_eV": -1.3}}, "shares_within_0.3_eV_of_the_valence_band_top_percent": {"O 2p": 73, "Ni 3d": 16, "Zn 3d": 8, "the rest": 3}, "shares_within_0.3_eV_of_the_conduction_band_bottom_percent": {"Ni 3d": 82, "O 2p": 12, "the rest": 5}, "shares_of_the_highest_filled_state_percent": {"O 2p": 73, "Ni 3d": 15, "Zn 3d": 8, "the rest": 3}, "shares_of_the_lowest_empty_state_percent": {"Ni 3d": 78, "O 2p": 12, "the rest": 10}, "other_spins_edge_below_the_valence_band_top_eV": 0.66, "other_spins_edge_above_the_conduction_band_bottom_eV": 0.66, "top_and_bottom_have_opposite_spins": true}, "ground_state": {"method": "r²SCAN+U", "program": "our DFT code", "energy_above_hull_meV_per_atom": 3, "magnetic_order": "ferromagnetic", "kind_of_order_is_decided_in_this_method": false}, "notes_on_the_results": {"notes": ["The remaining notes are on the crystal's structure and ground state.", "The magnetic order is undecided, since the lowest states are too close to rank with confidence. The spins lie 8.4 Å or more apart and hardly couple, so they would be paramagnetic at all but the lowest temperatures."]}, "run_times": {"this_property": ["Our DFT code, r²SCAN+U single point with density of states (64 atoms, 3×3×3 k-mesh, 7×7×7 k-mesh for the density of states, spin-polarised): 3.3 min on 16 vCPUs (Intel Xeon)."]}}